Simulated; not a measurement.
{"formula": "Zr2MnZn6", "space_group": "P-3m1", "property": "relaxed structure and formation energy", "method": {"name": "r²SCAN", "program": "dft", "known_error": "On magnetic metals in our tests, it missed measured formation enthalpies by 0.08 eV per atom and volumes by 2% on average. Its competing phases and elements may have used any of our builds. Put on one zero, their energies agreed within 0.13 meV per atom in nine of ten, but about one magnetic run in fifty ended in another state."}, "notes": ["A learned potential took the relaxation's first steps, and DFT finished it. No distortion of lower symmetry was looked for, except any that an order of spins or orbitals brings, so the crystal may be unstable against one.", "The hull is built from a list of measured and predicted phases of these elements, in the same method. Most of those were relaxed by a learned potential and then loosely by DFT, which in a few left the potential's cell as it was.", "In our tests the cohesive energies of 22 transition metals missed by 0.4 eV per atom on average, and a compound carries its elements' errors in proportion.", "The states at the Fermi level are averaged over about 0.1 eV.", "The formation energy is relative to ω-Zr (lower in r²SCAN than its usual form), antiferromagnetic δ-Mn (lower in r²SCAN than its usual form) and hcp Zn.", "Our list of phases has no other structure of this formula, so none was compared.", "r²SCAN can give a metal moments that are too large, or that the real one lacks, and can choose the wrong order."], "caution": "Some of these results are doubtful; see the notes after them.", "structure": {"cell": {"a": 5.478, "c": 5.551}, "sites": [["Zr", "2d", "1/3", "2/3", 0.1364], ["Mn", "1a", 0, 0, 0], ["Zn", "6i", 0.1789, 0.8211, 0.6686]], "relaxed_in": "r²SCAN", "before_relaxation": {"source": "a calculated one from the Alexandria database", "space_group": "P-3m1", "cell": {"a": 5.462, "c": 5.671}, "sites": [["Zr", "2d", "1/3", "2/3", 0.1299], ["Mn", "1a", 0, 0, 0], ["Zn", "6i", 0.1762, 0.8238, 0.6714]]}}, "values": {"formation_energy_eV_per_atom": -0.243, "energy_above_hull_meV_per_atom": 50, "cohesive_energy_eV_per_atom": 2.85, "band_gap_eV": 0.0, "states_at_fermi_level_per_eV_per_atom": 0.52, "unenhanced_sommerfeld_coefficient_mJ_per_K2_per_mol_of_atoms": 1.22, "density_g_per_cm3": 7.25, "volume_Å3_per_atom": 16.03, "magnetic_order": "antiferromagnetic", "kind_of_order_is_decided_in_this_method": true, "net_moment_μB_per_formula_unit": 0.0, "dimensions_of_bonding": 3, "is_polar": false, "nearest_neighbours_Å": {"Mn–Zn": 2.5, "Zr–Zn": 2.95}, "neighbours": {"Zr": "12 Zn (6 at 2.95, 3 at 2.98 and 3 at 3.30 Å), 3 Mn at 3.25 Å and 3 Zr at 3.51 Å", "Mn": "6 Zn at 2.50 Å and 6 Zr at 3.25 Å [icosahedron]", "Zn": "1 Mn at 2.50 Å, 6 Zn (2 at 2.53, 2 at 2.54 and 2 at 2.94 Å) and 4 Zr (2 at 2.95, 1 at 2.98 and 1 at 3.30 Å)"}, "lowest_mixture_of_other_formulas": [{"formula": "ZrZn3", "space_group": "P6_3/mmc", "share_of_atoms": 0.667, "formation_energy_eV_per_atom": -0.322, "structure_is_from": "the Materials Project"}, {"formula": "Mn2Zn", "space_group": "I4/mmm", "share_of_atoms": 0.167, "formation_energy_eV_per_atom": -0.093, "structure_is_from": "our own calculations"}, {"formula": "ZrZn2", "space_group": "Fd-3m", "share_of_atoms": 0.167, "formation_energy_eV_per_atom": -0.374, "structure_is_from": "the Materials Project"}], "energy_above_that_mixture_meV_per_atom": 50}, "notes_on_the_results": {"notes": ["A non-collinear magnetic order, of which none was calculated, is likely to be lower.", "In its magnetic order, a distortion strains the crystal by up to 0.5% and shifts atoms by up to 0.01 Å, which is averaged out in the structure that is given."]}, "run_times": {"relaxation_and_ground_state": ["The learned potential PET-OMat, first guess at the structure, which DFT may not use (9 atoms): 9 s on 4 vCPUs (Intel Xeon).", "r²SCAN single point, 2 runs (9 atoms, spin-polarised): 18 s (100 k-points) and 28 s (7×7×7 k-mesh, light settings) on 4 vCPUs (AMD EPYC).", "r²SCAN relaxation, 2 runs (spin-polarised): 12 s (9 atoms, 336 k-points, 6 steps) and 59 s (18 atoms, 144 k-points, 5 steps) on 16 vCPUs.", "r²SCAN single point, 4 runs (9 atoms, spin-polarised, light settings): from 12 s (7×7×7 k-mesh) to 17 s (8×8×8 k-mesh) on 4 vCPUs (AMD EPYC), summing to 58 s.", "r²SCAN single point, 6 runs (spin-polarised): from 10 s (18 atoms, 196 k-points, light settings) to 27 s (18 atoms, 360 k-points) on 16 vCPUs, summing to 1.8 min.", "r²SCAN single point with band energies (18 atoms, 360 k-points, bands at 222 k-points, spin-polarised): 64 s on 16 vCPUs (AMD EPYC).", "Together these used 72 vCPU-minutes."]}}